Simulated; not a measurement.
{"formula": "C18H24N2O4", "space_group": "P-1", "property": "band gap", "method": {"name": "HSE06, without phonons or spin–orbit coupling, but for the values that name the coupling", "program": "dft", "known_error": "In our tests on crystals of molecules or rare-gas atoms, HSE06's gap was 2 to 4.6 eV narrower than our G₀W₀'s and 3.8 narrower than one measured band gap, though 0.3 above one edge of absorption."}, "notes": ["Coordinates of k are in the reciprocal axes of the conventional cell."], "values": {"band_gap_eV": 5.37, "gap_type": "indirect, but nearly direct", "valence_top_at": "zone-boundary point k = (0.5, 0.5, 0)", "conduction_bottom_at": "zone-boundary point k = (0, 0.5, 0.5)", "least_direct_gap_eV": 5.39, "least_direct_gap_at": "zone-boundary point k = (0, 0.5, 0.5)", "band_gap_with_spin_orbit_eV": 5.37}, "structure": {"cell": {"a": 6.765, "b": 6.911, "c": 10.494, "alpha": 77.27, "beta": 72.81, "gamma": 60.89}, "sites": [["C", "2i", 0.0547, 0.4367, 0.1681], ["C", "2i", 0.0712, 0.056, 0.5035], ["C", "2i", 0.1653, 0.9738, 0.6298], ["C", "2i", 0.1909, 0.5519, 0.1714], ["C", "2i", 0.2258, 0.7052, 0.0676], ["C", "2i", 0.2856, 0.0938, 0.6522], ["C", "2i", 0.2886, 0.5087, 0.2805], ["C", "2i", 0.352, 0.8078, 0.0775], ["C", "2i", 0.412, 0.619, 0.2825], ["H", "2i", 0.0254, 0.606, 0.7307], ["H", "2i", 0.027, 0.9858, 0.719], ["H", "2i", 0.0351, 0.7633, 0.5003], ["H", "2i", 0.0807, 0.4603, 0.8876], ["H", "2i", 0.1553, 0.7469, 0.9794], ["H", "2i", 0.1691, 0.2816, 0.1201], ["H", "2i", 0.2158, 0.0243, 0.4158], ["H", "2i", 0.2659, 0.3934, 0.3653], ["H", "2i", 0.2899, 0.7973, 0.6295], ["H", "2i", 0.3792, 0.9279, 0.9977], ["H", "2i", 0.4312, 0.1081, 0.7832], ["H", "2i", 0.4867, 0.5938, 0.3669], ["O", "2i", 0.3174, 0.2411, 0.5746], ["O", "2i", 0.3531, 0.0218, 0.7675], ["N", "2i", 0.4435, 0.7673, 0.1833]], "relaxed_in": "r²SCAN+rVV10", "starting_structure": "a measured one from the Crystallography Open Database"}, "ground_state": {"method": "r²SCAN+rVV10", "program": "dft", "energy_above_hull_meV_per_atom": 131, "band_gap_eV": 4.15, "magnetic_order": "none"}, "notes_on_the_results": {"notes": ["Spin–orbit coupling doesn't change the gap in r²SCAN on this structure, and so is taken not to change HSE06's.", "The remaining notes are on the crystal's structure and ground state.", "Its volume ends 8% smaller than in the measured structure from which it began. The calculation leaves out thermal and zero-point expansion.", "The crystal's relaxation began in space group P1 with 48 atoms in the primitive cell, and ended within 0.03 Å of the higher symmetry of space group P-1."]}, "run_times": {"this_property": ["HSE06 single point with band energies (48 atoms, 18 k-points, bands at 8 k-points): 33 s on 16 vCPUs (AMD EPYC).", "r²SCAN single point, 2 runs (48 atoms): 7 s (24 k-points) and 26 s (108 k-points) on 16 vCPUs (AMD EPYC).", "r²SCAN single point with band energies, 2 runs (48 atoms, 24 k-points): 19 s (bands at 60 k-points) and 36 s (bands at 105 k-points) on 16 vCPUs (AMD EPYC).", "r²SCAN+SOC single point with band energies (48 atoms, 24 k-points, with a search for the band edges over many further k-points): 28 s on 16 vCPUs (AMD EPYC).", "Together these used 40 vCPU-minutes.", "Of these, the runs added for a study of the band edges with spin–orbit coupling (methods run: r²SCAN, r²SCAN+SOC) used 31 vCPU-minutes.", "A calculation may also rest on runs that weren't added for it."]}}